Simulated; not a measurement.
{"material": "amorphous Si₅₉N₄₁ at 2.867 g/cm³", "family": "covalent amorphous films", "design": {"base": "Si", "second": "N", "second_percent": 41, "third": null, "third_percent": 0, "fourth": null, "fourth_percent": 0, "packing": 104}, "nominal_atomic_percent": {"N": 41.0, "Si": 59.0}, "method": "One cell of this glass, which learned potentials quenched from the melt and DFT then relaxed. One cell's values scatter about the glass's. Springs hindered gas molecules from forming while it was hot, and where there is Si they also hinder any O from bonding to C or H. The density is an input. So fast a quench leaves far more dangling bonds than a real film has, and the composition may really crystallise or unmix. VASP then calculated the cells in r²SCAN+rVV10 at one k-point, without spin. A cell counts as relaxed if no force is over 0.15 eV/Å. A learned potential proposes how the ions follow a strain or a field, and directions in which it slides are pinned. That can leave one cell's modulus a fifth too high. The moduli are Voigt's averages, an upper bound. Neighbours are counted within 0.4 Å of the sum of their covalent radii but not across four-membered rings, and their means are over the atoms other than hydrogen. The mean bond length averages each kind of bond's median, and leaves out bonds to hydrogen. The formation energy is from the elements' crystals and molecules, whose runs had their own cutoff and k-meshes, with no correction. The electrons' responses are plain r²SCAN's. The spectrum is of independent electrons on a finer mesh, with the empty bands raised by HSE06's shift. The index is at 633 nm, from ε∞ in a finite field, with that spectrum's dispersion. A defect's absorption can pull a cell's index below √ε∞.", "check_against_measurements": {"summary": "Against measurements on deposited films, at their measured densities, this method's mean error, and its root-mean-square error in a change, were: Young's modulus 15% high and 31% (9 cases, and 4 with no value); index 31% high and 76% (10 cases, and 7 with no value); dielectric constant κ 4% low and 23% (13 cases, and 1 with no value). Over amorphous materials of all sorts, they were 1% high and 2% for 50 bond lengths, and 1% high and 13% for 53 coordination numbers. The index did no better than predicting no change. No formation energy or thermal conductivity was compared.", "properties": {"Young's modulus": {"bar": "missed, with an error in a change of 31%, against a bar of 22% and 143% for predicting no change", "least_change_taken_as_resolved": "37%"}, "dielectric constant κ": {"bar": "missed, with an error in a change of 23%, against a bar of 15% and 40% for predicting no change", "least_change_taken_as_resolved": "27%"}, "mean bond length": {"bar": "missed, with an error in a change of 2.7% among films, against a bar of 2% and 22% for predicting no change", "least_change_taken_as_resolved": "4%"}, "mean coordination number": {"bar": "missed, with an error in a change of 13% (15% among films), against a bar of 10% and 69% for predicting no change", "least_change_taken_as_resolved": "17%"}}, "failed": {"refractive index": "an error in a change of 76%, against a bar of 3.5% and 18% for predicting no change"}}, "atoms_in_the_cell": {"N": 42, "Si": 60}, "density_g_per_cm3": 2.867, "youngs_modulus_gpa": 191.054, "mean_coordination": 3.588, "mean_bond_length_angstrom": 1.938, "formation_energy_ev_per_atom": -0.607, "pressure_gpa": -1.209, "bulk_modulus_gpa": 126.324, "shear_modulus_gpa": 76.548, "hse06_gap_between_levels_at_gamma_ev": 1.024, "failures": ["It gave no response to a field. Its ε∞ was very uneven or far too large, as a level in the gap can make it, and is left out."], "structure_from_the_learned_potential": {"cubic_cell_side_angstrom": 10.961, "positions_angstrom": {"N": [[7.313, 1.679, 0.057], [3.886, 0.21, 4.181], [1.73, 2.151, 4.589], [2.952, 2.108, 2.072], [5.749, 2.251, 4.862], [10.188, 7.716, 3.389], [7.714, 2.448, 6.982], [8.169, 0.703, 4.832], [5.307, 0.688, 1.501], [7.195, 4.57, 4.918], [10.119, 0.913, 6.918], [9.84, 2.457, 9.072], [4.685, 5.352, 1.993], [9.887, 2.996, 5.103], [5.767, 0.172, 6.57], [4.294, 6.024, 10.349], [10.75, 5.663, 5.358], [5.542, 1.772, 8.796], [7.63, 2.663, 2.781], [3.428, 1.023, 10.488], [2.365, 4.512, 0.704], [0.131, 6.02, 1.386], [0.804, 3.264, 6.989], [4.934, 3.242, 0.209], [5.358, 3.988, 7.016], [8.944, 6.473, 9.769], [1.387, 0.986, 8.555], [9.427, 3.566, 0.793], [3.41, 1.705, 6.653], [0.912, 2.271, 0.095], [9.148, 5.123, 3.132], [6.526, 6.698, 8.86], [0.453, 6.535, 7.914], [7.863, 10.954, 8.381], [0.17, 4.721, 9.915], [5.829, 10.287, 10.038], [1.741, 7.035, 10.338], [3.592, 10.312, 8.345], [0.484, 3.519, 2.632], [9.389, 4.659, 7.577], [1.914, 10.249, 6.092], [7.338, 3.99, 9.483]], "Si": [[4.67, 5.635, 6.724], [0.576, 10.022, 0.524], [2.486, 0.276, 7.4], [1.161, 5.595, 0.055], [0.129, 2.415, 3.945], [4.383, 8.143, 5.982], [4.819, 6.554, 8.798], [0.693, 8.94, 6.078], [10.244, 4.615, 1.981], [8.518, 3.396, 8.351], [1.681, 3.101, 1.44], [8.016, 9.366, 1.292], [6.232, 9.421, 6.273], [8.447, 2.196, 1.283], [6.94, 1.424, 3.82], [4.533, 0.264, 9.435], [2.564, 7.991, 2.991], [0.178, 0.197, 3.196], [4.242, 3.122, 8.061], [7.594, 4.382, 3.213], [3.82, 8.997, 1.345], [8.785, 8.199, 10.221], [3.381, 7.52, 10.599], [10.21, 5.668, 8.786], [9.054, 1.696, 5.851], [0.389, 7.604, 2.097], [9.485, 10.561, 7.863], [7.306, 7.576, 7.499], [7.121, 9.527, 9.086], [4.067, 4.748, 0.522], [9.526, 6.361, 4.294], [10.535, 3.2, 10.457], [4.688, 1.09, 5.559], [8.097, 9.869, 4.858], [7.367, 5.716, 10.061], [6.39, 5.883, 1.73], [9.653, 0.134, 1.439], [6.295, 2.783, 10.19], [9.344, 8.655, 6.646], [5.457, 10.749, 2.977], [1.701, 0.904, 10.317], [7.406, 6.298, 5.418], [10.631, 9.382, 9.5], [6.462, 3.423, 5.893], [2.443, 1.097, 3.419], [3.925, 6.058, 3.412], [4.17, 1.781, 0.897], [10.452, 4.215, 6.228], [1.253, 7.783, 8.821], [3.487, 8.529, 8.257], [2.226, 2.995, 5.988], [1.003, 6.596, 6.227], [6.746, 1.056, 7.672], [10.265, 9.229, 4.253], [3.009, 9.578, 4.82], [5.704, 7.283, 4.219], [6.009, 8.471, 2.255], [0.113, 1.955, 7.916], [6.599, 0.113, 0.453], [2.844, 5.215, 5.458]]}}, "structure_relaxed_by_dft": {"cubic_cell_side_angstrom": 10.961, "positions_angstrom": {"N": [[7.312, 1.65, 0.077], [3.847, 0.242, 4.215], [1.753, 2.237, 4.617], [2.93, 2.08, 2.077], [5.691, 2.317, 4.882], [10.166, 7.742, 3.399], [7.723, 2.431, 6.968], [8.143, 0.787, 4.724], [5.29, 0.645, 1.536], [7.199, 4.547, 4.913], [10.109, 0.924, 6.883], [9.84, 2.444, 9.073], [4.676, 5.313, 1.976], [9.879, 3.038, 5.117], [5.811, 0.161, 6.512], [4.256, 5.955, 10.306], [10.757, 5.691, 5.389], [5.561, 1.727, 8.795], [7.605, 2.716, 2.744], [3.443, 0.988, 10.496], [2.35, 4.505, 0.725], [0.126, 6.028, 1.396], [0.797, 3.278, 7.002], [4.925, 3.204, 0.207], [5.387, 3.97, 7.071], [8.934, 6.477, 9.796], [1.388, 0.987, 8.558], [9.431, 3.568, 0.796], [3.422, 1.721, 6.689], [0.92, 2.283, 0.091], [9.135, 5.159, 3.161], [6.492, 6.672, 8.903], [0.476, 6.514, 7.952], [7.897, 10.935, 8.366], [0.154, 4.728, 9.929], [5.881, 10.26, 10.057], [1.745, 7.02, 10.363], [3.612, 10.304, 8.335], [0.464, 3.535, 2.634], [9.379, 4.657, 7.601], [1.896, 10.248, 6.107], [7.336, 3.957, 9.486]], "Si": [[4.846, 5.647, 6.647], [0.571, 10.036, 0.47], [2.491, 0.273, 7.413], [1.153, 5.585, 0.066], [0.135, 2.468, 3.979], [4.419, 8.219, 6.008], [4.8, 6.493, 8.771], [0.649, 8.955, 6.103], [10.221, 4.639, 1.998], [8.519, 3.375, 8.352], [1.667, 3.095, 1.453], [8.032, 9.401, 1.487], [6.318, 9.456, 5.957], [8.457, 2.196, 1.29], [6.843, 1.531, 3.785], [4.564, 0.218, 9.451], [2.572, 7.997, 2.969], [0.144, 0.249, 3.287], [4.254, 3.067, 8.077], [7.574, 4.421, 3.202], [3.962, 8.914, 1.342], [8.849, 8.217, 10.352], [3.393, 7.474, 10.644], [10.191, 5.681, 8.807], [9.049, 1.7, 5.801], [0.384, 7.607, 2.114], [9.483, 10.51, 7.764], [7.191, 7.697, 7.559], [7.199, 9.487, 9.13], [4.047, 4.704, 0.51], [9.494, 6.396, 4.351], [10.541, 3.201, 10.453], [4.688, 1.103, 5.57], [7.968, 10.014, 4.322], [7.36, 5.689, 10.071], [6.399, 5.806, 1.629], [9.709, 0.155, 1.485], [6.299, 2.749, 10.198], [9.265, 8.636, 6.504], [5.484, 10.701, 3.054], [1.701, 0.893, 10.329], [7.28, 6.281, 5.491], [10.626, 9.382, 9.446], [6.474, 3.423, 5.921], [2.43, 1.134, 3.472], [3.932, 6.076, 3.39], [4.167, 1.746, 0.92], [10.446, 4.239, 6.256], [1.252, 7.794, 8.864], [3.467, 8.508, 8.27], [2.244, 3.06, 6.031], [1.011, 6.611, 6.267], [6.766, 1.009, 7.659], [10.235, 9.242, 4.305], [3.006, 9.595, 4.832], [5.688, 7.34, 4.221], [6.114, 8.156, 2.101], [0.108, 1.945, 7.908], [6.597, 0.081, 0.509], [2.914, 5.278, 5.486]]}}, "run_times": ["melt and quenches on learned NEPs in LAMMPS, and an anneal on PET-MAD-S 1.6, 6 runs (98 to 102 atoms): 4,929 to 5,616 s each on 4 vCPUs (AMD EPYC).", "r²SCAN+rVV10 relaxation in VASP, 6 runs (98 to 102 atoms): 346 to 936 s each on 16 vCPUs (AMD EPYC).", "r²SCAN response to a field in VASP, 4 runs (98 to 102 atoms): 1,122 to 3,395 s each on 16 vCPUs (AMD EPYC, Intel Xeon).", "r²SCAN+rVV10 force constants in VASP, 3 runs (98 to 102 atoms): 453 to 677 s each on 16 vCPUs (AMD EPYC, Intel Xeon).", "r²SCAN+rVV10 elastic constants in VASP, 6 runs (98 to 102 atoms): 634 to 1,104 s each on 16 vCPUs (AMD EPYC, Intel Xeon).", "HSE06 levels in VASP, 4 runs (98 to 102 atoms): 80 to 117 s each on 16 vCPUs (AMD EPYC).", "r²SCAN optical spectrum in VASP, 4 runs (98 to 102 atoms): 339 to 485 s each on 16 vCPUs (AMD EPYC).", "a step, with no result: 6,990 s on 16 vCPUs (AMD EPYC)."]}